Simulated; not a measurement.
{"material": "β-AlGaO₃/β-AlIn₀.₂₅Ga₀.₇₅O₃ on β-AlIn₀.₂₅Ga₀.₇₅O₃(001)", "family": "junctions of β-Ga₂O₃'s alloys", "design": {"substrate": "beta-AlIn0.25Ga0.75O3", "face": "001", "first": "beta-AlGaO3", "second": "beta-AlIn0.25Ga0.75O3"}, "junction": "β-AlGaO₃/β-AlIn₀.₂₅Ga₀.₇₅O₃ on β-AlIn₀.₂₅Ga₀.₇₅O₃(001)", "structure": "β-gallia", "substrate": "β-AlIn₀.₂₅Ga₀.₇₅O₃", "face": "(001)", "method": {"program": "dft", "version": "0.2.0 for most permittivities and relaxations of superlattices", "settings": "PAW at 520 eV. Each layer is relaxed in r²SCAN as a strained bulk crystal. Its band edges are those of a dielectric-dependent hybrid, which is PBE0 with its share of exact exchange set once to the inverse of the layer's electronic permittivity in r²SCAN. r²SCAN adds the shifts from a finer k-mesh and from spin–orbit coupling. The potentials at the atoms of an r²SCAN superlattice line up the two layers, whose middles are held while the interfaces relax, and the barriers are the mean of its two interfaces'."}, "check_against_measurements": {"summary": "The barrier for electrons was compared with 10 measured junctions of β-(Al,Ga)₂O₃ on β-Ga₂O₃ (Bhuiyan et al., 2020, 2021 and 2023; Wakabayashi et al., 2018), each a valence offset from photoemission plus measured gaps, with up to 52% Al, which was rounded to eighths. Its mean error was 0.07 eV in a value and 0.12 eV in a change between two junctions, but nine of the ten come from one laboratory and are uncertain by 0.15 to 0.2 eV, and four are on (100), which isn't offered here since its calculated value depends by up to 0.2 eV on where the alloy's cell is cut. The barrier for holes, on which the type of alignment rests, failed its check, and the face's effect, alloys with In or more Al, other substrates and the gaps are unchecked.", "properties": {"barrier for electrons": {"bar": "met", "least_change_taken_as_resolved": "0.2 eV"}}, "failed": {"barrier for holes": "an error in a change of 0.133 eV, against a bar of 0.06 and 0.125 for predicting no change"}}, "warnings": "An alloy is one small ordered cell, the interfaces are undoped, and the atoms don't vibrate. Whether a layer could be grown, or would relax its strain, separate or take another structure, is untested.", "definitions": "The barrier for electrons is the second layer's conduction edge less the first's, and that for holes is the first's valence edge less the second's. Of the four methods, the last is the result, and the only one that the check against measurements speaks of. The substrate only sets the lattice in the plane. Strain is positive under tension, against a lattice that in an alloy is interpolated linearly between calculated ones.", "barriers_from_the_first_layer_into_the_second_eV": {"r²SCAN": {"electrons": -0.358, "holes": 0.054}, "HSE06": {"electrons": -0.379, "holes": 0.057}, "dielectric-dependent hybrid": {"electrons": -0.4, "holes": 0.041}, "that hybrid with spin–orbit coupling": {"electrons": -0.399, "holes": 0.041}}, "calculated_alignment": "between straddling and staggered, as one barrier is under 0.1 eV", "layers": [{"material": "β-AlGaO₃", "is_an_ordered_model_of_an_alloy": true, "strains_along_the_cell_vectors_in_the_plane_percent": [1.51, 1.58], "principal_strains_in_the_plane_percent": [1.51, 1.58], "strain_along_the_growth_percent": -1.0, "mean_bonds_A": {"Al–O": 1.947, "Ga–O in tetrahedra": 1.851}, "electronic_permittivity_r2scan": 3.36, "share_of_exact_exchange": 0.297, "orbitals_of_the_edges_r2scan": {"valence": {"O 2p": 0.981, "Ga 4p": 0.009}, "conduction": {"O 2s": 0.307, "O 2p": 0.056, "Al 3s": 0.205, "Ga 4s": 0.427}}, "gap_eV": {"r²SCAN": 3.765, "HSE06": 4.89, "dielectric-dependent hybrid": 6.111, "that hybrid with spin–orbit coupling": 6.111}, "structure_before_relaxing_A": {"symbols": ["O", "O", "O", "O", "O", "O", "O", "O", "O", "O", "O", "O", "Al", "Al", "Al", "Al", "Ga", "Ga", "Ga", "Ga"], "cell": [[12.213, 0.0, 0.0], [0.0, 3.021, 0.0], [-1.362863, 0.0, 5.495144]], "positions": [[1.86523, 0.0, 0.604466], [7.97173, 1.5105, 0.604466], [5.707392, 0.0, 1.412252], [11.813892, 1.5105, 1.412252], [9.50458, 0.0, 2.401378], [3.39808, 1.5105, 2.401378], [1.345557, 0.0, 3.093766], [7.452057, 1.5105, 3.093766], [5.142745, 0.0, 4.082892], [-0.963755, 1.5105, 4.082892], [8.984907, 0.0, 4.890678], [2.878407, 1.5105, 4.890678], [7.632641, 0.0, 1.725475], [1.526141, 1.5105, 1.725475], [3.217496, 0.0, 3.769669], [9.323996, 1.5105, 3.769669], [10.834443, 0.0, 1.126504], [4.727943, 1.5105, 1.126504], [0.015694, 0.0, 4.368639], [6.122194, 1.5105, 4.368639]]}, "structure_after_relaxing_A": {"symbols": ["O", "O", "O", "O", "O", "O", "O", "O", "O", "O", "O", "O", "Al", "Al", "Al", "Al", "Ga", "Ga", "Ga", "Ga"], "cell": [[12.213, 0.0, 0.0], [0.0, 3.021, 0.0], [-1.432068, 0.0, 5.490536]], "positions": [[1.801401, -0.0, 0.635042], [7.907901, 1.5105, 0.635042], [5.757293, 0.0, 1.439683], [11.863793, 1.5105, 1.439683], [9.43481, 0.0, 2.390672], [3.32831, 1.5105, 2.390672], [1.346121, -0.0, 3.099864], [7.452621, 1.5105, 3.099864], [5.023639, -0.0, 4.050853], [-1.082861, 1.5105, 4.050853], [8.979531, 0.0, 4.855494], [2.873031, 1.5105, 4.855494], [7.609561, -0.0, 1.73652], [1.503061, 1.5105, 1.73652], [3.171371, 0.0, 3.754016], [9.277871, 1.5105, 3.754016], [10.842548, 0.0, 1.144631], [4.736048, 1.5105, 1.144631], [-0.061617, -0.0, 4.345906], [6.044883, 1.5105, 4.345906]]}}, {"material": "β-AlIn₀.₂₅Ga₀.₇₅O₃", "is_an_ordered_model_of_an_alloy": true, "strains_along_the_cell_vectors_in_the_plane_percent": [0.0, 0.0], "principal_strains_in_the_plane_percent": [0.0, 0.0], "strain_along_the_growth_percent": 0.26, "mean_bonds_A": {"In–O": 2.13, "Al–O": 1.952, "Ga–O in tetrahedra": 1.84, "Al–O in tetrahedra": 1.796}, "electronic_permittivity_r2scan": 3.4, "share_of_exact_exchange": 0.294, "orbitals_of_the_edges_r2scan": {"valence": {"O 2p": 0.98, "Al 3p": 0.007}, "conduction": {"O 2s": 0.286, "O 2p": 0.091, "In 5s": 0.165, "Al 3s": 0.138, "Al 3p": 0.008, "Ga 4s": 0.297, "Ga 4p": 0.012}}, "gap_eV": {"r²SCAN": 3.461, "HSE06": 4.567, "dielectric-dependent hybrid": 5.752, "that hybrid with spin–orbit coupling": 5.753}, "structure_before_relaxing_A": {"symbols": ["O", "O", "O", "O", "O", "O", "O", "O", "O", "O", "O", "O", "In", "Al", "Al", "Al", "Ga", "Ga", "Al", "Ga"], "cell": [[12.213, 0.0, 0.0], [0.0, 3.021, 0.0], [-1.3407, 0.0, 5.608994]], "positions": [[1.867668, 0.0, 0.616989], [7.974168, 1.5105, 0.616989], [5.713088, 0.0, 1.441511], [11.819588, 1.5105, 1.441511], [9.514265, 0.0, 2.45113], [3.407765, 1.5105, 2.45113], [1.358035, 0.0, 3.157864], [7.464535, 1.5105, 3.157864], [5.159212, 0.0, 4.167482], [-0.947288, 1.5105, 4.167482], [9.004632, 0.0, 4.992005], [2.898132, 1.5105, 4.992005], [7.6396, 0.0, 1.761224], [1.5331, 1.5105, 1.761224], [3.2327, 0.0, 3.84777], [9.3392, 1.5105, 3.84777], [10.838986, 0.0, 1.149844], [4.732486, 1.5105, 1.149844], [0.033313, 0.0, 4.45915], [6.139813, 1.5105, 4.45915]]}, "structure_after_relaxing_A": {"symbols": ["O", "O", "O", "O", "O", "O", "O", "O", "O", "O", "O", "O", "In", "Al", "Al", "Al", "Ga", "Ga", "Al", "Ga"], "cell": [[12.213, 0.0, 0.0], [0.0, 3.021, 0.0], [-1.361037, 0.0, 5.623855]], "positions": [[1.814339, 0.0, 0.631163], [8.049692, 1.5105, 0.45228], [5.5299, 0.0, 1.360601], [11.905723, 1.5105, 1.499778], [9.663769, 0.0, 2.595006], [3.273381, 1.5105, 2.434654], [1.315947, 0.0, 3.191006], [7.547454, 1.5105, 3.334415], [5.007319, 0.0, 4.082457], [-0.859275, 1.5105, 4.254388], [9.188785, 0.0, 5.036431], [2.840918, 1.5105, 4.886369], [7.609742, 0.0, 1.796691], [1.491339, 1.5105, 1.782598], [3.136424, 0.0, 3.781387], [9.48557, 1.5105, 3.948454], [10.915428, 0.0, 1.206743], [4.534145, 1.5105, 1.057002], [0.049963, 0.0, 4.508423], [6.019066, 1.5105, 4.398702]]}}], "superlattice": {"thicknesses_A": {"β-AlGaO₃": 13.7, "β-AlIn₀.₂₅Ga₀.₇₅O₃": 14.1}, "atoms_held": [1, 4, 7, 10, 13, 16, 19, 21, 23, 25, 26, 28, 31, 34, 37, 39, 41, 44, 46, 48, 51, 53, 54, 56, 58, 60, 63, 66, 69, 72, 75, 78, 80, 82, 85, 88, 91, 93, 95, 98], "structure_before_relaxing_A": {"symbols": ["O", "O", "O", "O", "O", "O", "O", "O", "O", "O", "O", "O", "O", "O", "O", "O", "O", "O", "O", "O", "O", "O", "O", "O", "O", "O", "O", "O", "O", "O", "Al", "Al", "Al", "Al", "Al", "Al", "Al", "Al", "Al", "Al", "Ga", "Ga", "Ga", "Ga", "Ga", "Ga", "Ga", "Ga", "Ga", "Ga", "O", "O", "O", "O", "O", "O", "O", "O", "O", "O", "O", "O", "O", "O", "O", "O", "O", "O", "O", "O", "O", "O", "O", "O", "O", "O", "O", "O", "O", "O", "In", "In", "Al", "Al", "Al", "Al", "Al", "Al", "Al", "Al", "Ga", "Ga", "Ga", "Ga", "Al", "Al", "Al", "Ga", "Ga", "Ga"], "cell": [[12.213, 0.0, 0.0], [0.0, 3.021, 0.0], [5.230237, 0.0, 27.785977]], "positions": [[1.801401, 0.0, 0.635042], [12.582333, 0.0, 6.125578], [11.150265, 0.0, 11.616114], [7.907901, 1.5105, 0.635042], [6.475833, 1.5105, 6.125578], [5.043765, 1.5105, 11.616114], [5.757293, 0.0, 1.439683], [4.325225, 0.0, 6.930219], [2.893157, 0.0, 12.420755], [11.863793, 1.5105, 1.439683], [10.431725, 1.5105, 6.930219], [8.999657, 1.5105, 12.420755], [9.43481, 0.0, 2.390672], [8.002742, 0.0, 7.881208], [6.570674, 0.0, 13.371744], [3.32831, 1.5105, 2.390672], [1.896242, 1.5105, 7.881208], [12.677174, 1.5105, 13.371744], [1.346121, 0.0, 3.099864], [12.127053, 0.0, 8.5904], [7.452621, 1.5105, 3.099864], [6.020553, 1.5105, 8.5904], [5.023639, 0.0, 4.050853], [3.591571, 0.0, 9.541389], [11.130139, 1.5105, 4.050853], [9.698071, 1.5105, 9.541389], [8.979531, 0.0, 4.855494], [7.547463, 0.0, 10.34603], [2.873031, 1.5105, 4.855494], [13.653963, 1.5105, 10.34603], [7.609561, 0.0, 1.73652], [6.177493, 0.0, 7.227056], [4.745425, 0.0, 12.717592], [1.503061, 1.5105, 1.73652], [12.283993, 1.5105, 7.227056], [10.851925, 1.5105, 12.717592], [3.171371, 0.0, 3.754016], [13.952303, 0.0, 9.244552], [9.277871, 1.5105, 3.754016], [7.845803, 1.5105, 9.244552], [10.842548, 0.0, 1.144631], [9.41048, 0.0, 6.635167], [7.978412, 0.0, 12.125703], [4.736048, 1.5105, 1.144631], [3.30398, 1.5105, 6.635167], [14.084912, 1.5105, 12.125703], [12.151383, 0.0, 4.345906], [10.719315, 0.0, 9.836442], [6.044883, 1.5105, 4.345906], [4.612815, 1.5105, 9.836442], [9.766651, 0.0, 17.169431], [8.405614, 0.0, 22.793286], [3.789004, 1.5105, 16.990548], [14.640967, 1.5105, 22.614403], [13.482212, 0.0, 17.898869], [12.121175, 0.0, 23.522724], [7.645035, 1.5105, 18.038046], [6.283998, 1.5105, 23.661901], [5.403081, 0.0, 19.133274], [16.255044, 0.0, 24.757129], [11.225693, 1.5105, 18.972922], [9.864656, 1.5105, 24.596777], [10.629296, 0.0, 14.105419], [9.268259, 0.0, 19.729274], [7.907222, 0.0, 25.353129], [4.647803, 1.5105, 14.248828], [15.499766, 1.5105, 19.872683], [14.138729, 1.5105, 25.496538], [14.320668, 0.0, 14.99687], [12.959631, 0.0, 20.620725], [11.598594, 0.0, 26.24458], [8.454074, 1.5105, 15.168801], [7.093037, 1.5105, 20.792656], [5.732, 1.5105, 26.416511], [6.289134, 0.0, 15.950844], [4.928097, 0.0, 21.574699], [15.78006, 0.0, 27.198554], [12.154267, 1.5105, 15.800782], [10.79323, 1.5105, 21.424637], [9.432193, 1.5105, 27.048492], [15.562054, 0.0, 18.334959], [14.201017, 0.0, 23.958814], [9.443651, 1.5105, 18.320866], [8.082614, 1.5105, 23.944721], [12.449773, 0.0, 14.6958], [11.088736, 0.0, 20.319655], [9.727699, 0.0, 25.94351], [6.585919, 1.5105, 14.862867], [5.224882, 1.5105, 20.486722], [16.076845, 1.5105, 26.110577], [6.65474, 0.0, 17.745011], [5.293703, 0.0, 23.368866], [12.486457, 1.5105, 17.59527], [11.12542, 1.5105, 23.219125], [9.363312, 0.0, 15.422836], [8.002275, 0.0, 21.046691], [6.641238, 0.0, 26.670546], [3.119415, 1.5105, 15.313115], [13.971378, 1.5105, 20.93697], [12.610341, 1.5105, 26.560825]]}, "structure_after_relaxing_A": {"symbols": ["O", "O", "O", "O", "O", "O", "O", "O", "O", "O", "O", "O", "O", "O", "O", "O", "O", "O", "O", "O", "O", "O", "O", "O", "O", "O", "O", "O", "O", "O", "Al", "Al", "Al", "Al", "Al", "Al", "Al", "Al", "Al", "Al", "Ga", "Ga", "Ga", "Ga", "Ga", "Ga", "Ga", "Ga", "Ga", "Ga", "O", "O", "O", "O", "O", "O", "O", "O", "O", "O", "O", "O", "O", "O", "O", "O", "O", "O", "O", "O", "O", "O", "O", "O", "O", "O", "O", "O", "O", "O", "In", "In", "Al", "Al", "Al", "Al", "Al", "Al", "Al", "Al", "Ga", "Ga", "Ga", "Ga", "Al", "Al", "Al", "Ga", "Ga", "Ga"], "cell": [[12.213, 0.0, 0.0], [0.0, 3.021, 0.0], [5.230237, 0.0, 27.785977]], "positions": [[1.789545, 0.0, 0.572649], [12.582333, 0.0, 6.125578], [11.125039, 0.0, 11.642758], [7.875774, 1.5105, 0.633811], [6.475833, 1.5105, 6.125578], [5.073356, 1.5105, 11.63329], [5.741469, 0.0, 1.404619], [4.325225, 0.0, 6.930219], [2.911003, 0.0, 12.447994], [11.87412, 1.5105, 1.470807], [10.431725, 1.5105, 6.930219], [8.986161, 1.5105, 12.432099], [9.427211, 0.0, 2.386624], [8.002742, 0.0, 7.881208], [6.622942, 0.0, 13.432553], [3.324808, 1.5105, 2.366568], [1.896242, 1.5105, 7.881208], [12.665157, 1.5105, 13.375729], [1.349547, 0.0, 3.090275], [12.127053, 0.0, 8.5904], [7.446592, 1.5105, 3.096463], [6.020553, 1.5105, 8.5904], [5.023707, 0.0, 4.039523], [3.591571, 0.0, 9.541389], [11.125015, 1.5105, 4.057714], [9.698071, 1.5105, 9.541389], [8.979531, 0.0, 4.855494], [7.546527, 0.0, 10.350229], [2.873031, 1.5105, 4.855494], [13.659654, 1.5105, 10.355809], [7.594166, 0.0, 1.738376], [6.177493, 0.0, 7.227056], [4.787927, 0.0, 12.755181], [1.512696, 1.5105, 1.697523], [12.283993, 1.5105, 7.227056], [10.821542, 1.5105, 12.753038], [3.163721, 0.0, 3.745351], [13.952303, 0.0, 9.244552], [9.276015, 1.5105, 3.754795], [7.845803, 1.5105, 9.244552], [10.863149, 0.0, 1.172906], [9.41048, 0.0, 6.635167], [7.980627, 0.0, 12.131098], [4.717332, 1.5105, 1.104365], [3.30398, 1.5105, 6.635167], [14.091629, 1.5105, 12.137125], [12.151383, 0.0, 4.345906], [10.71982, 0.0, 9.852602], [6.044883, 1.5105, 4.345906], [4.618321, 1.5105, 9.851098], [9.746677, 0.0, 17.157829], [8.405614, 0.0, 22.793286], [3.821441, 1.5105, 16.981428], [14.640967, 1.5105, 22.614403], [13.482212, 0.0, 17.898869], [12.118063, 0.0, 23.512664], [7.645035, 1.5105, 18.038046], [6.291471, 1.5105, 23.669547], [5.403081, 0.0, 19.133274], [16.239009, 0.0, 24.738745], [11.225693, 1.5105, 18.972922], [9.878509, 1.5105, 24.613814], [10.648512, 0.0, 14.135331], [9.268259, 0.0, 19.729274], [7.931791, 0.0, 25.37137], [4.642168, 1.5105, 14.101764], [15.499766, 1.5105, 19.872683], [14.130154, 1.5105, 25.527457], [14.352473, 0.0, 15.047367], [12.959631, 0.0, 20.620725], [11.647974, 0.0, 26.261298], [8.411206, 1.5105, 15.126901], [7.093037, 1.5105, 20.792656], [5.707256, 1.5105, 26.380918], [6.25505, 0.0, 15.919965], [4.928097, 0.0, 21.574699], [15.743608, 0.0, 27.169463], [12.164165, 1.5105, 15.81448], [10.79323, 1.5105, 21.424637], [9.521323, 1.5105, 27.101757], [15.562054, 0.0, 18.334959], [14.18032, 0.0, 23.968405], [9.443651, 1.5105, 18.320866], [8.098281, 1.5105, 23.952153], [12.492003, 0.0, 14.729605], [11.088736, 0.0, 20.319655], [9.768526, 0.0, 25.978199], [6.514609, 1.5105, 14.812169], [5.224882, 1.5105, 20.486722], [16.055496, 1.5105, 26.085083], [6.64559, 0.0, 17.72561], [5.293703, 0.0, 23.368866], [12.493912, 1.5105, 17.603047], [11.12542, 1.5105, 23.219125], [9.332611, 0.0, 15.415313], [8.002275, 0.0, 21.046691], [6.619696, 0.0, 26.628244], [3.18429, 1.5105, 15.279714], [13.971378, 1.5105, 20.93697], [12.63597, 1.5105, 26.65651]]}}, "run_times": ["r²SCAN relaxation of a strained layer in the DFT code, 2 runs (20 atoms): 25 to 28 s each on 16 vCPUs (AMD EPYC).", "r²SCAN bands and permittivity of a strained layer in the DFT code, 2 runs (20 atoms): 90 to 128 s each on 16 vCPUs (AMD EPYC).", "r²SCAN, HSE06, dielectric-dependent hybrid and spin–orbit levels of a strained layer in the DFT code, 2 runs (20 atoms): 78 to 93 s each on 16 vCPUs (AMD EPYC).", "r²SCAN relaxation of the superlattice (100 atoms): 67 s on 16 vCPUs (AMD EPYC)."]}